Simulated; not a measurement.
{"formula": "Tl2CaP2O6", "space_group": "R-3m", "property": "refractive index and optical absorption", "method": {"name": "r²SCAN by independent particles, moved to HSE06's gap, without excitons, local fields, phonons or spin–orbit coupling", "program": "dft", "known_error": "In our tests on 54 crystals with direct gaps over 1.2 eV, it missed the refractive index measured below the gap by 3% on average, while Abbe numbers were about a quarter too high, and absorption near the edge was often only half the measured."}, "notes": ["If p, d or f levels of Tl form a band edge, spin–orbit coupling mixes them, which can brighten a weak or forbidden transition, though not one that parity forbids.", "The onsets share the error of HSE06's gap. In our tests on 56 compounds of Tl, Pb or Bi, HSE06 without spin–orbit coupling missed the measured gap by 0.5 eV on average, and was usually too wide.", "Coordinates of k are in the reciprocal axes of the conventional cell.", "The remaining notes are on the crystal's structure and ground state.", "The gap in r²SCAN is typically 20 to 30% too narrow, by our tests.", "With spin–orbit coupling a gap in r²SCAN is usually too narrow, so it needn't be nearer the real one than the gap without."], "caution": "Some of these results are doubtful; see the notes after them.", "structure": {"cell": {"a": 5.879, "c": 17.119}, "sites": [["Tl", "6c", 0, 0, 0.2269], ["Ca", "3a", 0, 0, 0], ["P", "6c", 0, 0, 0.4361], ["O", "18h", 0.1445, 0.8555, 0.5892]], "relaxed_in": "r²SCAN", "starting_structure": "a calculated one from the Alexandria database"}, "values": {"refractive_index_at_long_wavelengths": 1.93, "electronic_permittivity": 3.73, "refractive_index_at_589_nm": 1.97, "refractive_index_at_589_nm_by_polarisation": {"across c": 1.98, "along c": 1.96}, "birefringence_at_long_wavelengths": 0.024, "birefringence_at_589_nm": 0.021, "abbe_number": 31, "onset_of_direct_absorption_at_1_per_μm_eV": 5.12, "onset_above_band_gap_eV": 0.44, "onset_of_direct_absorption_at_10_per_μm_eV": 5.21, "direct_absorption_at_589_nm_per_μm": 0, "efficiency_of_an_ideal_solar_cell_0.5_μm_thick_by_direct_absorption_percent": 0.0}, "ground_state": {"method": "r²SCAN", "program": "dft", "energy_above_hull_meV_per_atom": 29, "magnetic_order": "none"}, "notes_on_the_results": {"notes": ["Every transition is moved up by 0.82 eV, which makes the least direct gap 5.06 eV, as in HSE06. The band gap in HSE06 is 4.68 eV, and without phonons nothing is absorbed between the two.", "The transition across r²SCAN's least direct gap, at the zone-boundary point k = (0, 0, 1.5), is forbidden or nearly so: its Kane energy 2|p|²/m is under 0.01 eV. The first transition at that point whose mean Kane energy is 1 eV or more lies 0.25 eV higher.", "The polarisations' onsets lie close together: their spread, from where one reaches 1 per μm to where all do, is 0.08 eV.", "Up to 12 eV, the mean ε₂, smoothed by 0.1 eV, has peaks of 6.0 at 8.5 eV and 4.5 at 9.5 eV.", "Spin–orbit coupling, which is left out, narrows the least direct gap by 0.38 eV, and may move the onsets by as much."]}, "run_times": {"this_property": ["HSE06 single point with band energies (11 atoms, 50 k-points, bands at 2 k-points): 15 s on 16 vCPUs (Intel Xeon).", "r²SCAN single point with independent-particle optics (11 atoms, 100 k-points, 82 bands, k·p interpolation between the k-points): 38 s on 4 vCPUs (Intel Xeon).", "r²SCAN single point with independent-particle optics (11 atoms, 100 k-points, 1 k-point for the optics, 26 empty bands): 12 s on 4 vCPUs (Intel Xeon).", "Together these used 7.3 vCPU-minutes."]}}